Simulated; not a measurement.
{"formula": "Pd4Pt3", "space_group": "C2/m", "property": "electric field gradients and quadrupole couplings", "method": {"name": "r²SCAN", "program": "our DFT code", "known_error": "These runs use's own PAW data, which differ from the ground state's."}, "notes": ["The gradients are for atoms at rest. Vzz is the tensor's principal value of largest size. A coupling is the size of eQVzz/h, for the isotope's tabulated quadrupole moment Q (Stone, IAEA, INDC(NDS)-0833, 2021). A site's number counts its element's sites in the structure's order.", "Spin–orbit coupling is left out, which can move the gradients at and beside Pt. In our tests it moved some heavy elements' by next to nothing, and Bi's in Bi₂Se₃ by over half."], "caution": "Some of these results are doubtful; see the notes after them.", "values": {"sites": {"Pd1": {"Vzz_1e21_V_per_m2": 1.86, "asymmetry": 0.99, "isotope": "105Pd", "quadrupole_coupling_size_MHz": 29.8, "highest_NQR_line_MHz": 7.89}, "Pd2": {"Vzz_1e21_V_per_m2": 1.42, "asymmetry": 0.17, "isotope": "105Pd", "quadrupole_coupling_size_MHz": 22.6, "highest_NQR_line_MHz": 6.74}, "Pt1": {"Vzz_1e21_V_per_m2": 3.35, "asymmetry": 0.13, "Vzz_axis": "at 17° to its shortest bond (to Pd)"}, "Pt2": {"Vzz_1e21_V_per_m2": -3.2, "asymmetry": 0.77, "Vzz_axis": "along b (towards a neighbouring Pt)"}}}, "structure": {"cell": {"a": 13.246, "b": 2.702, "c": 6.748, "beta": 116.73}, "sites": [["Pd", "4i", 0.0763, 0, 0.7042], ["Pd", "4i", 0.3621, 0, 0.595], ["Pt", "2a", 0, 0, 0], ["Pt", "4i", 0.221, 0, 0.1478]], "relaxed_in": "r²SCAN", "starting_structure": "a calculated one from the Alexandria database"}, "ground_state": {"method": "r²SCAN", "program": "our DFT code", "energy_above_hull_meV_per_atom": 78, "magnetic_order": "none"}, "notes_on_the_results": {"notes": ["By Löwdin's projections in our DFT code, Pt1's d orbitals hold 8.92 electrons, and dxy + dx²−y² − (dxz + dyz)/2 − dz² is +0.08, with z along the axis of Vzz; Pt2's d orbitals hold 8.94 electrons, and dxy + dx²−y² − (dxz + dyz)/2 − dz² is −0.01, with z along the axis of Vzz. These counts move charge from anions to cations, so they compare only between sites with like neighbours, and to about 0.03 electron. A positive imbalance makes Vzz more positive, but uneven p orbitals, which aren't counted, often outweigh it.", "The gradient at Pd1, Pd2, Pt1 and Pt2 is what is left of large parts that cancel. In our repeats of gradients over 0.3 × 10²¹ V/m² that passed our other checks, our DFT code's and VASP's sizes differed by over a quarter at 3 of 36 sites of Pd.", "At Pd1 and Pd2, a coarser mesh of k-points may change the gradient by up to a quarter, or by 0.04 × 10²¹ V/m² where it is small.", "We haven't compared a gradient at Pt1 and Pt2 with measurement, so the known error doesn't cover it.", "Where the asymmetry is near 1, Vzz's sign and axis say little."]}, "run_times": {"this_property": ["Our DFT code, r²SCAN single point with electric field gradients (7 atoms, 3,600 k-points): 79 s on 16 vCPUs (Intel Xeon).", "Our DFT code, r²SCAN single point with electric field gradients on a coarser k-mesh as a check (7 atoms, 1,800 k-points): 55 s on 4 vCPUs (Intel Xeon).", "Our DFT code, r²SCAN single point (7 atoms, 864 k-points): 12 s on 16 vCPUs (AMD EPYC).", "Together these used 28 vCPU-minutes."]}}